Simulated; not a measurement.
{"formula": "TiTaNbRh", "space_group": "P4mm", "property": "relaxed structure and formation energy", "method": {"name": "r²SCAN", "program": "dft", "known_error": "On alloys and other crystals with few anions or none in our tests, it missed measured formation enthalpies by 0.05 eV per atom and volumes by 1.5% on average. Its competing phases and elements may have used any of our builds. Put on one zero, their energies agreed within 0.13 meV per atom in nine of ten, but about one magnetic run in fifty ended in another state."}, "notes": ["A learned potential took the relaxation's first steps, and DFT finished it. No distortion of lower symmetry was looked for, except any that an order of spins or orbitals brings, so the crystal may be unstable against one.", "The values with spin–orbit coupling rest on a further run, with no atom moved. All the others leave it out.", "The hull is built from a list of measured and predicted phases of these elements, in the same method. Most of those were relaxed by a learned potential and then loosely by DFT, which in a few left the potential's cell as it was.", "In our tests the cohesive energies of 22 transition metals missed by 0.4 eV per atom on average, and a compound carries its elements' errors in proportion.", "The states at the Fermi level are averaged over about 0.1 eV.", "The formation energy is relative to ω-Ti (lower in r²SCAN than its usual form), bcc Ta, bcc Nb and fcc Rh.", "Our list of phases has no other structure of this formula, so none was compared."], "structure": {"cell": {"a": 3.192, "c": 6.457}, "sites": [["Ti", "1a", 0, 0, 0], ["Ta", "1a", 0, 0, 0.4891], ["Nb", "1b", 0.5, 0.5, 0.75], ["Rh", "1b", 0.5, 0.5, 0.2454]], "relaxed_in": "r²SCAN", "before_relaxation": {"source": "a calculated one from the Alexandria database", "space_group": "P4mm", "cell": {"a": 3.216, "c": 6.461}, "sites": [["Ti", "1a", 0, 0, 0], ["Ta", "1a", 0, 0, 0.4904], ["Nb", "1b", 0.5, 0.5, 0.751], ["Rh", "1b", 0.5, 0.5, 0.2454]]}}, "values": {"formation_energy_eV_per_atom": -0.372, "energy_above_hull_meV_per_atom": 67, "cohesive_energy_eV_per_atom": 6.5, "band_gap_eV": 0.0, "states_at_fermi_level_per_eV_per_atom": 0.6, "unenhanced_sommerfeld_coefficient_mJ_per_K2_per_mol_of_atoms": 1.42, "density_g_per_cm3": 10.72, "volume_Å3_per_atom": 16.44, "magnetic_order": "none", "formation_energy_with_spin_orbit_eV_per_atom": -0.374, "band_gap_with_spin_orbit_eV": 0.0, "states_at_fermi_level_with_spin_orbit_per_eV_per_atom": 0.61, "dimensions_of_bonding": 3, "is_polar": true, "nearest_neighbours_Å": {"Ta–Rh": 2.75, "Ti–Rh": 2.76, "Ti–Nb": 2.77}, "neighbours": {"Ti": "4 Rh at 2.76 Å, 4 Nb at 2.77 Å, 2 Ta at 3.16 and 3.30 Å and 4 Ti at 3.19 Å", "Ta": "4 Rh at 2.75 Å, 4 Nb at 2.82 Å, 2 Ti at 3.16 and 3.30 Å and 4 Ta at 3.19 Å", "Nb": "4 Ti at 2.77 Å, 4 Ta at 2.82 Å, 4 Nb at 3.19 Å and 2 Rh at 3.20 and 3.26 Å", "Rh": "4 Ta at 2.75 Å, 4 Ti at 2.76 Å, 4 Rh at 3.19 Å and 2 Nb at 3.20 and 3.26 Å"}, "lowest_mixture_of_other_formulas": [{"formula": "Ta4Nb4Rh", "space_group": "I4/mmm", "share_of_atoms": 0.495, "formation_energy_eV_per_atom": -0.186, "structure_is_from": "Alexandria"}, {"formula": "Ti6NbRh5", "space_group": "Immm", "share_of_atoms": 0.36, "formation_energy_eV_per_atom": -0.727, "structure_is_from": "Alexandria"}, {"formula": "Ti2Rh", "space_group": "I4/mmm", "share_of_atoms": 0.105, "formation_energy_eV_per_atom": -0.667, "structure_is_from": "the Materials Project"}, {"formula": "Ta3Rh", "space_group": "Pm-3n", "share_of_atoms": 0.04, "formation_energy_eV_per_atom": -0.364, "structure_is_by_analogy": true}], "energy_above_that_mixture_meV_per_atom": 67}, "notes_on_the_results": {"notes": ["No lower state came from starting with parallel or opposed spins."]}, "run_times": {"relaxation_and_ground_state": ["The learned potential PET-MAD, first guess at the structure, which DFT may not use (4 atoms): 10 s on 4 vCPUs (Intel Xeon).", "r²SCAN single point, 10 runs: from 6 s (4 atoms, 512 k-points, light settings) to 22 s (8 atoms, 256 k-points, spin-polarised, light settings) on 4 vCPUs (AMD EPYC), summing to 1.9 min.", "r²SCAN relaxation (4 atoms, 512 k-points, 6 steps): 15 s on 4 vCPUs (AMD EPYC).", "r²SCAN relaxation (4 atoms, 3,150 k-points, 5 steps): 18 s on 16 vCPUs (AMD EPYC).", "r²SCAN single point with band energies (4 atoms, 648 k-points, bands at 288 k-points): 14 s on 4 vCPUs (AMD EPYC).", "r²SCAN single point with density of states (4 atoms, 1,944 k-points): 19 s on 4 vCPUs (AMD EPYC).", "r²SCAN+SOC single point with density of states (4 atoms, 1,944 k-points): 18 s on 16 vCPUs (AMD EPYC).", "Together these used 21 vCPU-minutes."]}}